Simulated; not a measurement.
{"formula": "Sr2Pd3PtGe4", "space_group": "P-4m2", "property": "orbital make-up of the electronic states", "method": {"name": "r²SCAN, with Löwdin's projections of the states", "program": "our DFT code", "known_error": "In our tests on 61 crystals, our DFT code and VASP agreed within 0.05 eV on a centre and 1 point on a share nine times in ten, but another choice of orbitals often changes a share by 10 to 60% of itself, and typically moves a centre by 0.1 eV, or by 0.3 for an early metal's d and 0.7 for a metal's p."}, "notes": ["Our DFT code projects the states on free atoms' orbitals, made orthogonal by Löwdin's method, and our own script averages over energy, so counts and shares are approximate.", "A shell's centre is the mean energy of the middle 80% of its filled states, over all its element's atoms, and its marks are the means around their 10% and 90% points. Its count includes its share of the bonds, so a formally empty shell has one too.", "Energies are from the Fermi level, and states are counted down to −12 eV, or −17 for Ge 4s and Ge 4p. A shell may have gaps between its marks, so its centre is a mean and needn't be a level. Weight in a distant band can pull a mark far out, and the centre too.", "Densities of states are of both spins, and are converged to about 5%, except beside narrow peaks and in dips. Those at the Fermi level are averaged over about 0.1 eV, so beside a steep edge they take in its tail.", "The rest of the states lies in shells that aren't named, such as most elements' outer s, or in no orbital, as between the atoms. Most metals' empty p shells aren't projected on, so their neighbours' counts and shares take in part of that weight.", "The empty d shell of Sr is projected on for the shares, and not for the counts.", "The d shell of Sr is wide enough to take in part of the neighbours' states, so its weight at the Fermi level can be too high.", "These states are calculated without spin–orbit coupling, which would split Pt 5d."], "values": {"filled_shells": {"Pd 4d": {"electrons_per_atom": 9.3, "centre_eV": -3.55, "lower_mark_eV": -5.0, "upper_mark_eV": -2.0}, "Pt 5d": {"electrons_per_atom": 9.0, "centre_eV": -3.68, "lower_mark_eV": -5.3, "upper_mark_eV": -1.9}, "Ge 4s": {"electrons_per_atom": 1.5, "centre_eV": -8.72, "lower_mark_eV": -10.4, "upper_mark_eV": -2.4}, "Ge 4p": {"electrons_per_atom": 3.0, "centre_eV": -3.18, "lower_mark_eV": -5.7, "upper_mark_eV": -0.5}}, "states_at_the_fermi_level_per_eV_per_atom": 0.44, "mean_states_per_eV_per_atom_in_ranges_from_the_fermi_level": {"−1.5 to 0 eV": 0.48, "−0.3 to 0 eV": 0.49, "0 to 0.3 eV": 0.43, "0 to 1.5 eV": 0.39}, "shares_at_the_fermi_level_percent": {"Ge 4p": 43, "Pd 4d": 18, "Sr 4d": 18, "Pt 5d": 9, "Ge 4s": 4, "the rest": 7}, "states_at_the_fermi_level_per_eV_per_atom_of_its_element": {"Sr 4d": 0.38, "Pd 4d": 0.26, "Pt 5d": 0.41, "Ge 4s": 0.048, "Ge 4p": 0.48}}, "structure": {"cell": {"a": 4.378, "c": 10.309}, "sites": [["Sr", "2g", 0, 0.5, 0.2532], ["Pd", "1a", 0, 0, 0], ["Pd", "2g", 0, 0.5, 0.6281], ["Pt", "1b", 0.5, 0.5, 0], ["Ge", "1c", 0.5, 0.5, 0.5], ["Ge", "1d", 0, 0, 0.5], ["Ge", "2g", 0, 0.5, 0.8765]], "relaxed_in": "r²SCAN", "starting_structure": "a calculated one from the Alexandria database"}, "ground_state": {"method": "r²SCAN", "program": "our DFT code", "energy_above_hull_meV_per_atom": 31, "magnetic_order": "none"}, "notes_on_the_results": {"notes": ["Within 1.5 eV of the Fermi level the density of states, per eV and atom and averaged over about 0.1 eV, is highest (0.65) at −0.60 eV. Within 1.5 eV of the Fermi level it is lowest (0.27) at the upper end of that range."]}, "run_times": {"this_property": ["Our DFT code, r²SCAN single point with density of states, 2 runs (10 atoms, 256 k-points, 1,575-point k-mesh for the density of states): 31 to 33 s each on 16 vCPUs (AMD EPYC).", "Of these, the runs added for the analysis of the shells (methods run: r²SCAN) used 8.3 vCPU-minutes.", "Of these, the runs added for the analysis of the Fermi level (methods run: r²SCAN) used 8.8 vCPU-minutes.", "A calculation may also rest on runs that weren't added for it."]}}